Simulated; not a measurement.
{"formula": "TlPdNpTe3", "space_group": "P2_1/m", "property": "Bader charges", "method": {"name": "r²SCAN+rVV10, with Bader's analysis of the density", "program": "our DFT code", "known_error": "In our tests on over 100 crystals, our DFT code's and VASP's mean charges of an element differed by 0.01 e in the median, and by about 0.3 e at most, in perchlorates, where our DFT code's match a calculation with all the electrons."}, "notes": ["Sites are numbered by element in the order of the structure's list, and are given only where an element's atoms differ by 0.05 e or more.", "A Bader charge is not an oxidation state: in a salt it's usually smaller, and in an alloy it also counts how the atoms share the space.", "Our own script averages the atoms' charges, and gives any maximum of the density on a bond between two like atoms of a non-metal or metalloid to those atoms.", "Electrons between the atoms, as in an electride, count as an atom's unless the density has a maximum there.", "The values leave out spin–orbit coupling.", "The remaining notes are on the crystal's structure and ground state.", "A partly filled 5f shell has several states in r²SCAN, and a calculation can end in one that is up to 0.1 eV per atom above the lowest, with another gap and another ranking of the magnetic orders. In our tests, r²SCAN's volumes for metals with moments on uranium, plutonium or americium ran from 6% too small to 15% too large.", "The ground state's moments on neptunium are the spins alone, without the orbital moments that spin–orbit coupling brings. The real moments on neptunium, and their order, may be quite different, and in many such metals they vanish.", "DFT can miss strong correlation in the 5f bands of neptunium, so the real states at the Fermi level may be quite different.", "r²SCAN+rVV10 can give a metal moments that are too large, or that the real one lacks, and can choose the wrong order."], "structure": {"cell": {"a": 9.522, "b": 4.33, "c": 9.925, "beta": 109.83}, "sites": [["Tl", "2e", 0.1985, 0.25, 0.2301], ["Pd", "2e", 0.0904, 0.25, 0.5889], ["Np", "2e", 0.6838, 0.25, 0.1564], ["Te", "2e", 0.0996, 0.25, 0.8696], ["Te", "2e", 0.544, 0.25, 0.8259], ["Te", "2e", 0.7933, 0.25, 0.486]], "relaxed_in": "r²SCAN+rVV10", "starting_structure": "a calculated one from the Alexandria database"}, "values": {"mean_charges_e": {"Tl": 0.51, "Pd": -0.23, "Np": 1.61, "Te": -0.63}, "charges_of_unlike_sites_e": {"Te1": -0.73, "Te2": -0.94, "Te3": -0.21}, "mean_basin_volumes_Å3": {"Tl": 31.0, "Pd": 20.5, "Np": 22.4, "Te": 38.4}}, "ground_state": {"method": "r²SCAN+rVV10", "program": "our DFT code", "energy_above_hull_meV_per_atom": 96, "magnetic_order": "antiferromagnetic"}, "run_times": {"this_property": ["Our DFT code, r²SCAN+rVV10 single point with Bader charges (24 atoms, 112 k-points, spin-polarised): 5.9 min on 16 vCPUs (Intel Xeon)."]}}